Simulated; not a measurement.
{"formula": "CoRu5Ir6", "space_group": "Immm", "property": "magnetic ground state among collinear orders", "method": {"name": "r²SCAN", "program": "dft", "known_error": "On metals of V to Ni other than oxides and halides in our tests, it told rightly whether a magnet has a net moment or is an antiferromagnet in 82 of 96, made strong magnets' net moments 14% too large on average, and gave moments to 13 of 22 that have no magnetic order. Its competing phases and elements may have used any of our builds. Put on one zero, their energies agreed within 0.13 meV per atom in nine of ten, but about one magnetic run in fifty ended in another state."}, "notes": ["The moments are spins alone, and a site's is that within a sphere whose radius is about 0.4 of its atom's shortest bond.", "A label such as Ru1 counts that element's sites, in the structure's order.", "The values with spin–orbit coupling rest on a further run, with no atom moved and the spins started along c. All the others leave it out.", "r²SCAN puts the magnetic metals Cr, Fe and Co too low in energy beside many of their compounds, so one that has been made can seem unstable, most of all where that element is among its competing phases.", "Plain r²SCAN's moments in the antiferromagnetic metals that we tested were about right where the measured ones are large, but 1 to 2 μB too high where those are about 2 μB or less. Plain r²SCAN also gives moments, small or large, to many metals that have no magnetic order."], "caution": "Some of these results are doubtful; see the notes after them.", "values": {"magnetic_order": "antiferromagnetic", "kind_of_order_is_decided_in_this_method": true, "net_moment_μB_per_formula_unit": 0.0, "site_moments_μB": {"Co": [1.96, -1.96], "Ru1": [0.23, -0.23], "Ru2": [0.14, -0.14], "Ru3": [0.22, -0.22], "Ir1": [0.09, -0.09], "Ir2": [0.05, -0.05]}, "with_spin_orbit": {"sizes_of_spin_moments_μB": {"Co": 1.98, "Ru": 0.21}}, "without_it_on_the_same_k_points": {"sizes_of_spin_moments_μB": {"Co": 2.01, "Ru": 0.22}}, "list_of_orders": [{"order": "the ground state's order (spins opposed in none of the Co–Co pairs at 3.80 Å and all at 7.10 Å)", "energy_meV_per_magnetic_atom": -8.5}, {"order": "spins opposed in none of the Co–Co pairs at 3.80 Å and half at 7.10 Å", "energy_meV_per_magnetic_atom": -2.7}, {"order": "parallel spins", "energy_meV_per_magnetic_atom": 0}, {"order": "spins opposed in all of the Co–Co pairs at 3.80 Å and half at 7.10 Å", "energy_meV_per_magnetic_atom": 29}]}, "structure": {"cell": {"a": 3.793, "b": 7.605, "c": 11.389}, "sites": [["Co", "2a", 0, 0, 0], ["Ru", "2d", 0.5, 0, 0.5], ["Ru", "4i", 0, 0, 0.3305], ["Ru", "4j", 0.5, 0, 0.1669], ["Ir", "4h", 0, 0.2501, 0.5], ["Ir", "8l", 0, 0.2498, 0.1663]], "relaxed_in": "r²SCAN", "starting_structure": "a calculated one from the Alexandria database"}, "ground_state": {"method": "r²SCAN", "program": "dft", "energy_above_hull_meV_per_atom": 40}, "notes_on_the_results": {"notes": ["By their coarse meshes of k-points, the list's energies can be several meV off.", "Spins are parallel out to 3.79 Å, and opposed in all of the Co–Co pairs at 7.11 Å and in none at 7.59 Å. The spins form alternating (001) layers, 5.7 Å apart.", "This is the lowest state found from five collinear starts. The list's distances and energies, per Co, are from rougher runs with fewer k-points, on the structure relaxed from parallel spins. With the two compared states relaxed and with the full k-points, this state lies 13.3 meV per Co below parallel spins. The list leaves out the state without moments, which lies at +299."]}}